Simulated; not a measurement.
{"reaction": "MoO2Cl2(thf) → MoO2Cl2 + THF", "what": "Loss of thf from dichlorodioxo(tetrahydrofuran)molybdenum as a neutral molecule, in the gas", "ligands": {"thf": "tetrahydrofuran"}, "about": "Each species is calculated as one uncharged molecule in vacuum, in its lowest form found, whatever its form in a real solid, liquid or vapour. Molecules are chosen to fill series, and some have never been made.", "series": ["Loss of L from MoO2Cl2L as a neutral molecule, in the gas"], "method": {"program": "The DFT code, in Gaussian basis sets, with all electrons and scalar relativity (X2C).", "structures": "Shapes, conformers and spins were searched with the learned potential OrbMol-v2. The lowest few of each spin were then relaxed in PBE0-D3(BJ), which also gave the harmonic vibrations. That used x2c-TZVPPall on C and H, and the energies' basis on other atoms.", "energies": "Single points on those structures, each with a search for lower electronic states, in x2c-TZVPPall (quadruple zeta from K on) with added diffuse functions, and with no counterpoise correction. Open shells are unrestricted, and so is a singlet where that lowers it. Each species has the spin that is lowest in ωB97M-V, which is the main method. ωB97M(2) is a double hybrid.", "CCSD(T)": "On restricted Hartree–Fock orbitals, in x2c-TZVPPall, plus MP2's change on going to x2c-QZVPPall with added diffuse functions. Hf to Hg instead have cc-pwCVTZ-PP and cc-pwCVQZ-PP, with core potentials. The valence is correlated, with any shells just under it, and the rest is frozen. It isn't extrapolated to a complete basis.", "thermal_terms": "An ideal gas at 1 bar, of rigid rotors with PBE0-D3(BJ)'s unscaled harmonic vibrations. The entropy of modes under about 100 cm⁻¹ is damped by Grimme's formula. Only one conformer counts, so entropies and free energies of floppy molecules are rough. All the methods share these terms, and the spin–orbit shift.", "charges_and_bond_orders": "Intrinsic charges and spin populations come from the DFT code's own form of intrinsic atomic orbitals, and bond orders are Wiberg–Mayer indices in similar orbitals.", "spin_orbit_coupling": "Its shift is that of self-consistent two-component PBE0, in a triple-zeta basis with spin–orbit core potentials on heavy atoms. A light degenerate radical has its first-order lowering instead, and a free F, Cl or Br atom has its hydride's shift plus that lowering (an atom's from the DFT code's built-in PBE atom)."}, "check_against_measurements": "On 25 measured binding enthalpies of neutral ligands (mostly CO on transition metals, and amines and ethers on group 13), ωB97M-V is off by a mean of 13 kJ/mol (12%), and misses the marks that were set beforehand. Its changes between like molecules are 52% off, and 23 of the 27 clear ones have the right sign. The other methods' mean errors are PBE0-D3(BJ) 14% (a miss), r²SCAN-D4 17% (a miss), ωB97M(2) 27% (a miss), CCSD(T) 9.9% on 18. CCSD(T)'s leaves out 2 cases with a free Cu atom or opposed spins, withheld by a rule made after this check showed that such values can be far off.", "check_of_the_search": "Of 139 random reactions that were searched again, with 2.5 times the effort and other random starts, 0 of 263 species and 2 of 32 saddles came out over 4 kJ/mol lower. The largest fall in a barrier was 41 kJ/mol (13%). The reaction enthalpies moved by a mean of 0.1 kJ/mol (0.04%). That leaves out 1 whose repeat hadn't ended.", "products_less_reactants": {"enthalpy_at_298_K_kJ_per_mol": {"ωB97M-V": 53.8, "PBE0-D3(BJ)": 46.8, "r²SCAN-D4": 48.1, "ωB97M(2)": 58.2, "CCSD(T)": 59.5}, "agreement": "The 5 values agree on its sign. They span 13 kJ/mol, or 24% of ωB97M-V's.", "its_parts_kJ_per_mol": {"ωB97M-V electronic energy": 61.5, "spin–orbit shift": 0.0, "PBE0-D3(BJ) zero-point energy": -6.4, "heating to 298 K": -1.2}, "PBE0-D3(BJ)_entropy_at_298_K_J_per_mol_K": 163, "ωB97M-V_Gibbs_energy_at_1_bar_kJ_per_mol": {"298 K": 5, "500 K": -30, "700 K": -65}, "D3(BJ)_dispersion's_part_of_PBE0's_value_kJ_per_mol": 20.0}, "the_broken_bond_in_PBE0-D3(BJ)": {"ligand": "thf", "distances_Å": {"Mo–O": 2.408}, "bond_order": 0.16, "relaxed_force_constant_N_per_m": 42, "ligand's_intrinsic_charge_e": 0.09, "ligand's_Bader_charge_e": 0.05, "electronic_energy_to_part_the_unrelaxed_fragments_kJ_per_mol": 84, "their_relaxation_afterwards_kJ_per_mol": {"the rest": -27, "the ligand": -2}}, "ceilings_on_the_rate": {"method": "A rough ceiling, as no path was searched: the equilibrium constant, times the rate at which the two products would rejoin if every collision of hard spheres 5 Å across did so, and at most kT/h. A barrier to rejoining, a change of spin or the need to line up makes the real rate lower, perhaps by powers of ten. It's the forward rate alone, in the high-pressure limit, so a small molecule at a reactor's pressure can be far slower, and a surface far faster. The rates aren't checked against measurements, and an error of 10 kJ/mol changes one 8-fold at 300 °C. The methods share their entropies, whose error can be tenfold too, and isn't in the spread.", "200 °C": {"log10_of_the_rate_per_s": {"ωB97M-V": 12.5, "PBE0-D3(BJ)": 13.0, "r²SCAN-D4": 13.0, "ωB97M(2)": 12.0, "CCSD(T)": 11.9}, "spread_across_methods_in_powers_of_ten": 1.1, "at the cap that kT/h sets": ["PBE0-D3(BJ)", "r²SCAN-D4"], "in_ωB97M-V": {"set_by": "the products' parting", "ΔH_kJ_per_mol": 51, "log10_of_the_prefactor_of_exp(−ΔH/RT)_per_s": 18.2}}, "300 °C": {"log10_of_the_rate_per_s": {"ωB97M-V": 13.1, "PBE0-D3(BJ)": 13.1, "r²SCAN-D4": 13.1, "ωB97M(2)": 13.1, "CCSD(T)": 13.1}, "spread_across_methods_in_powers_of_ten": 0.0, "at the cap that kT/h sets": ["ωB97M-V", "PBE0-D3(BJ)", "r²SCAN-D4", "ωB97M(2)"]}, "400 °C": "In every method it's at the cap that kT/h sets, 10^13.1 per s, so the energies don't limit it."}, "species": [{"species": "MoO2Cl2(thf)", "name": "dichlorodioxo(tetrahydrofuran)molybdenum", "formula": "C4H8Cl2MoO3", "spin": "singlet", "starts_relaxed": {"by the learned potential": 40, "by DFT, until clearly higher": 4}, "in_PBE0-D3(BJ)": {"bonds_to_the_centre": [{"ligand": "O", "count": 2, "distances_Å": {"Mo–O": 1.664}, "bond_order": 1.86, "relaxed_force_constant_N_per_m": 851, "ligand's_intrinsic_charge_e": -0.48}, {"ligand": "Cl", "count": 2, "distances_Å": {"Mo–Cl": 2.284}, "bond_order": 0.77, "relaxed_force_constant_N_per_m": 228, "ligand's_intrinsic_charge_e": -0.38}, {"ligand": "thf", "count": 1, "distances_Å": {"Mo–O": 2.408}, "bond_order": 0.16, "relaxed_force_constant_N_per_m": 42, "ligand's_intrinsic_charge_e": 0.09}], "angles_degrees": {"Cl–Mo–Cl": [124], "Cl–Mo–O": [78, 79, 99, 113, 114], "O–Mo–O": [82, 104, 174]}, "centre's_charge_e": {"intrinsic": 1.58, "Bader": 2.53}, "dipole_moment_D": 5.38, "highest_filled_level_eV": -8.67, "orbital_gap_eV": 5.77, "zero_point_energy_kJ_per_mol": 338.4, "entropy_at_298_K_J_per_mol_K": 472, "strongest_harmonic_infrared_bands_[cm⁻¹,km/mol]": [[427, 147], [943, 125], [1020, 204], [1061, 116], [1098, 65]], "atoms_Å": "Mo 0.000 0.000 0.000; O 0.418 -1.595 -0.220; O -0.583 0.053 1.556; Cl 1.787 1.400 0.248; Cl -1.925 0.566 -1.103; C 1.233 -0.503 -4.474; C 1.549 0.995 -4.309; C 0.820 1.378 -3.033; O 0.796 0.173 -2.266; C 0.489 -0.874 -3.194; H 2.149 -1.083 -4.577; H 0.617 -0.701 -5.351; H 2.621 1.150 -4.191; H 1.215 1.593 -5.155; H 1.321 2.137 -2.436; H -0.211 1.692 -3.229; H -0.594 -0.898 -3.347; H 0.805 -1.809 -2.739"}}, {"species": "MoO2Cl2", "name": "dichlorodioxomolybdenum", "formula": "Cl2MoO2", "spin": "singlet", "starts_relaxed": {"by the learned potential": 16, "by DFT, until clearly higher": 3}, "in_PBE0-D3(BJ)": {"bonds_to_the_centre": [{"ligand": "O", "count": 2, "distances_Å": {"Mo–O": 1.66}, "bond_order": 1.88, "relaxed_force_constant_N_per_m": 878, "ligand's_intrinsic_charge_e": -0.46}, {"ligand": "Cl", "count": 2, "distances_Å": {"Mo–Cl": 2.246}, "bond_order": 0.85, "relaxed_force_constant_N_per_m": 282, "ligand's_intrinsic_charge_e": -0.33}], "angles_degrees": {"Cl–Mo–Cl": [111], "Cl–Mo–O": [110], "O–Mo–O": [107]}, "centre's_charge_e": {"intrinsic": 1.57, "Bader": 2.49}, "dipole_moment_D": 1.17, "highest_filled_level_eV": -9.98, "orbital_gap_eV": 6.18, "zero_point_energy_kJ_per_mol": 24.6, "entropy_at_298_K_J_per_mol_K": 338, "strongest_harmonic_infrared_bands_[cm⁻¹,km/mol]": [[243, 3], [447, 30], [462, 118], [1036, 182], [1073, 121]], "atoms_Å": "Mo 0.000 0.000 0.000; O -0.266 -1.165 -1.152; O -1.480 0.655 0.369; Cl 0.886 -0.942 1.836; Cl 1.343 1.594 -0.836"}}, {"species": "THF", "name": "tetrahydrofuran", "formula": "C4H8O", "smiles": "C1CCOC1", "spin": "singlet"}], "run_times": ["search over shapes, conformers and spins, with the learned potential OrbMol-v2, 3 runs (5 to 18 atoms): 15 to 97 s each on 4 vCPUs (AMD EPYC).", "PBE0-D3(BJ) relaxations and vibrations, in the DFT code (18 atoms): 499 s on 8 vCPUs (AMD EPYC).", "single points in four functionals, with PBE0's charges and bond orders, in the DFT code (18 atoms): 203 s on 8 vCPUs (AMD EPYC).", "PBE0-D3(BJ) relaxations and vibrations, in the DFT code, 2 runs (5 to 13 atoms): 22 to 180 s each on 4 vCPUs (AMD EPYC).", "single points in four functionals, with PBE0's charges and bond orders, in the DFT code, 2 runs (5 to 13 atoms): 33 to 46 s each on 4 vCPUs (AMD EPYC).", "PBE0 single points without and with spin–orbit coupling, in the DFT code (18 atoms): 30 s on 8 vCPUs (AMD EPYC).", "CCSD(T) in a triple-zeta basis, and MP2 in a quadruple-zeta one, in the DFT code (18 atoms): 591 s on 32 vCPUs (AMD EPYC).", "PBE0 single points without and with spin–orbit coupling, in the DFT code, 2 runs (5 to 13 atoms): 5 to 7 s each on 4 vCPUs (AMD EPYC).", "CCSD(T) in a triple-zeta basis, and MP2 in a quadruple-zeta one, in the DFT code (5 atoms): 23 s on 8 vCPUs (AMD EPYC).", "CCSD(T) in a triple-zeta basis, and MP2 in a quadruple-zeta one, in the DFT code (13 atoms): 18 s on 16 vCPUs (AMD EPYC).", "PBE0-D3(BJ) single points of the two unrelaxed fragments, in the DFT code (5 atoms): 13 s on 8 vCPUs (AMD EPYC)."]}